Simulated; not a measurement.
{"series": "A radical takes an atom from the surface (the surface: α-cristobalite SiO₂(101) with 4.9 single silanols per nm²; the site: 1; the bond: to CH₃; the atom's end groups: (CH₃); the atom's bonds to the solid: 3)", "what_changes": "the etchant", "about": "These values are gathered from the members' own records, and the series may have further members that aren't given here. A pair of members is compared in the methods that have both. The methods disagree on it if two put it in opposite orders, each by more than any stated margin, and it's otherwise too close to tell if one is within that margin. Signs are counted likewise. A percentage is null where the mean size is within the margin. Agreement between methods doesn't show that they're right.", "quantities": [{"quantity": "the barrier from the lowest earlier minimum on the surface to the saddle, in eV", "methods_and_checks": ["Plane-wave PAW DFT on slabs in VASP 6.6.1, with no zero-point terms. A learned potential proposed the structures, r²SCAN+rVV10 converged them, and any other method is a single point on those. For five abstractions of H from silanes and germane by H or Br atoms in the gas, whose measured activation energies are 0.03 to 0.22 eV, r²SCAN+rVV10 and HSE06-D3(BJ) gave no barrier, and CCSD(T) on r²SCAN+rVV10's paths was 67% too low, so all missed our mark. These checks, and any counts of repeated searches, are from calculations in our DFT code, another code. The quickest 26 of 28 steps that were searched afresh in both codes had the same sort of outcome, though in one a search found only a part of the path. Their r²SCAN+rVV10 barriers and other energies differed by a mean 0.018 eV (under 2%), and by at most 0.05 eV but for two reaction energies (0.13 and 0.28 eV), whose searches probably found different products. The other 2 weren't compared. RPBE has no dispersion term, so can put a state that dispersion binds, as it does a large adsorbed molecule, far too high. The methods' agreement is therefore also counted without it. A value “on a cluster” is a hybrid's on the slab, corrected to the named method on a cluster that is cut from it, and so isn't independent of that hybrid's."], "members": [{"member": "CF₃", "note": "Its own record lists a doubt.", "r²SCAN+rVV10": 0.54, "CCSD(T) on a cluster": 0.68, "HSE06-D3(BJ)": 0.57, "rev-vdW-DF2": 0.43, "RPBE": 0.46, "ωB97M-V on a cluster": 0.65}, {"member": "Cl", "note": "Its own record lists a doubt.", "r²SCAN+rVV10": 0.04, "CCSD(T) on a cluster": 0.04, "HSE06-D3(BJ)": 0.05, "rev-vdW-DF2": 0.12, "RPBE": 0.12, "ωB97M-V on a cluster": 0.06}, {"member": "H", "note": "Its own record lists a doubt.", "r²SCAN+rVV10": 0.29, "CCSD(T) on a cluster": 0.51, "HSE06-D3(BJ)": 0.41, "rev-vdW-DF2": 0.23, "RPBE": 0.26, "ωB97M-V on a cluster": 0.51}, {"member": "OH", "note": "Its own record lists a doubt.", "r²SCAN+rVV10": 0.01, "CCSD(T) on a cluster": 0.15, "HSE06-D3(BJ)": 0.05, "rev-vdW-DF2": -0.07, "RPBE": -0.01, "ωB97M-V on a cluster": 0.12}], "agreement": {"margin": 0.03, "all methods but CCSD(T) on a cluster and RPBE and ωB97M-V on a cluster": {"on_each_member's_sign": {"agree": 3, "disagree": 1}, "on_each_pair's_order": {"agree": 5, "disagree": 0, "too_close_to_tell": 1}}, "all methods": {"on_each_member's_sign": {"agree": 3, "disagree": 1}, "on_each_pair's_order": {"agree": 5, "disagree": 1}}, "HSE06-D3(BJ) against r²SCAN+rVV10": {"on_each_member's_sign": {"agree": 3, "disagree": 0, "too_close_to_tell": 1}, "on_each_pair's_order": {"agree": 5, "disagree": 0, "too_close_to_tell": 1}, "mean_difference": 0.05, "mean_absolute_difference_as_percent_of_the_mean_size": 22.7, "mean_absolute_difference_in_changes_between_members_as_percent_of_their_mean_size": 18.5}, "rev-vdW-DF2 against r²SCAN+rVV10": {"on_each_member's_sign": {"agree": 3, "disagree": 0, "too_close_to_tell": 1}, "on_each_pair's_order": {"agree": 5, "disagree": 0, "too_close_to_tell": 1}, "mean_difference": -0.0425, "mean_absolute_difference_as_percent_of_the_mean_size": 37.5, "mean_absolute_difference_in_changes_between_members_as_percent_of_their_mean_size": 32.1}, "CCSD(T) on a cluster against r²SCAN+rVV10": {"on_each_member's_sign": {"agree": 3, "disagree": 0, "too_close_to_tell": 1}, "on_each_pair's_order": {"agree": 5, "disagree": 0, "too_close_to_tell": 1}, "mean_difference": 0.125, "mean_absolute_difference_as_percent_of_the_mean_size": 56.8, "mean_absolute_difference_in_changes_between_members_as_percent_of_their_mean_size": 35.9}, "RPBE against r²SCAN+rVV10": {"on_each_member's_sign": {"agree": 3, "disagree": 0, "too_close_to_tell": 1}, "on_each_pair's_order": {"agree": 5, "disagree": 0, "too_close_to_tell": 1}, "mean_difference": -0.0125, "mean_absolute_difference_as_percent_of_the_mean_size": 23.9, "mean_absolute_difference_in_changes_between_members_as_percent_of_their_mean_size": 26.6}, "ωB97M-V on a cluster against r²SCAN+rVV10": {"on_each_member's_sign": {"agree": 3, "disagree": 0, "too_close_to_tell": 1}, "on_each_pair's_order": {"agree": 5, "disagree": 0, "too_close_to_tell": 1}, "mean_difference": 0.115, "mean_absolute_difference_as_percent_of_the_mean_size": 52.3, "mean_absolute_difference_in_changes_between_members_as_percent_of_their_mean_size": 32.6}}}, {"quantity": "the largest rise on the whole way from the reactants to the products, any desorption included, in eV", "methods_and_checks": ["Plane-wave PAW DFT on slabs in VASP 6.6.1, with no zero-point terms. A learned potential proposed the structures, r²SCAN+rVV10 converged them, and any other method is a single point on those. For five abstractions of H from silanes and germane by H or Br atoms in the gas, whose measured activation energies are 0.03 to 0.22 eV, r²SCAN+rVV10 and HSE06-D3(BJ) gave no barrier, and CCSD(T) on r²SCAN+rVV10's paths was 67% too low, so all missed our mark. These checks, and any counts of repeated searches, are from calculations in our DFT code, another code. The quickest 26 of 28 steps that were searched afresh in both codes had the same sort of outcome, though in one a search found only a part of the path. Their r²SCAN+rVV10 barriers and other energies differed by a mean 0.018 eV (under 2%), and by at most 0.05 eV but for two reaction energies (0.13 and 0.28 eV), whose searches probably found different products. The other 2 weren't compared. RPBE has no dispersion term, so can put a state that dispersion binds, as it does a large adsorbed molecule, far too high. The methods' agreement is therefore also counted without it. A value “on a cluster” is a hybrid's on the slab, corrected to the named method on a cluster that is cut from it, and so isn't independent of that hybrid's."], "members": [{"member": "CF₃", "note": "Its own record lists a doubt.", "r²SCAN+rVV10": 0.54, "CCSD(T) on a cluster": 0.68, "HSE06-D3(BJ)": 0.57, "rev-vdW-DF2": 0.43, "RPBE": 0.62, "ωB97M-V on a cluster": 0.65}, {"member": "Cl", "note": "Its own record lists a doubt.", "r²SCAN+rVV10": 0.35, "CCSD(T) on a cluster": 0.23, "HSE06-D3(BJ)": 0.33, "rev-vdW-DF2": 0.5, "RPBE": 0.15, "ωB97M-V on a cluster": 0.26}, {"member": "H", "note": "Its own record lists a doubt.", "r²SCAN+rVV10": 0.29, "CCSD(T) on a cluster": 0.51, "HSE06-D3(BJ)": 0.41, "rev-vdW-DF2": 0.23, "RPBE": 0.32, "ωB97M-V on a cluster": 0.51}, {"member": "OH", "note": "Its own record lists a doubt.", "r²SCAN+rVV10": 0.67, "CCSD(T) on a cluster": 0.62, "HSE06-D3(BJ)": 0.62, "rev-vdW-DF2": 0.61, "RPBE": 0.32, "ωB97M-V on a cluster": 0.62}], "agreement": {"margin": 0.03, "all methods but CCSD(T) on a cluster and RPBE and ωB97M-V on a cluster": {"on_each_member's_sign": {"agree": 4, "disagree": 0}, "on_each_pair's_order": {"agree": 4, "disagree": 2}}, "all methods": {"on_each_member's_sign": {"agree": 4, "disagree": 0}, "on_each_pair's_order": {"agree": 2, "disagree": 3, "too_close_to_tell": 1}}, "HSE06-D3(BJ) against r²SCAN+rVV10": {"on_each_member's_sign": {"agree": 4, "disagree": 0}, "on_each_pair's_order": {"agree": 5, "disagree": 1}, "mean_difference": 0.02, "mean_absolute_difference_as_percent_of_the_mean_size": 11.9, "mean_absolute_difference_in_changes_between_members_as_percent_of_their_mean_size": 42.1}, "rev-vdW-DF2 against r²SCAN+rVV10": {"on_each_member's_sign": {"agree": 4, "disagree": 0}, "on_each_pair's_order": {"agree": 5, "disagree": 1}, "mean_difference": -0.02, "mean_absolute_difference_as_percent_of_the_mean_size": 20.5, "mean_absolute_difference_in_changes_between_members_as_percent_of_their_mean_size": 58.6}, "CCSD(T) on a cluster against r²SCAN+rVV10": {"on_each_member's_sign": {"agree": 4, "disagree": 0}, "on_each_pair's_order": {"agree": 4, "disagree": 2}, "mean_difference": 0.0475, "mean_absolute_difference_as_percent_of_the_mean_size": 28.6, "mean_absolute_difference_in_changes_between_members_as_percent_of_their_mean_size": 91.0}, "RPBE against r²SCAN+rVV10": {"on_each_member's_sign": {"agree": 4, "disagree": 0}, "on_each_pair's_order": {"agree": 3, "disagree": 2, "too_close_to_tell": 1}, "mean_difference": -0.11, "mean_absolute_difference_as_percent_of_the_mean_size": 35.7, "mean_absolute_difference_in_changes_between_members_as_percent_of_their_mean_size": 114.3}, "ωB97M-V on a cluster against r²SCAN+rVV10": {"on_each_member's_sign": {"agree": 4, "disagree": 0}, "on_each_pair's_order": {"agree": 4, "disagree": 1, "too_close_to_tell": 1}, "mean_difference": 0.0475, "mean_absolute_difference_as_percent_of_the_mean_size": 25.4, "mean_absolute_difference_in_changes_between_members_as_percent_of_their_mean_size": 82.0}}}, {"quantity": "the saddle's energy from the gas, in eV", "methods_and_checks": ["Plane-wave PAW DFT on slabs in VASP 6.6.1, with no zero-point terms. A learned potential proposed the structures, r²SCAN+rVV10 converged them, and any other method is a single point on those. For five abstractions of H from silanes and germane by H or Br atoms in the gas, whose measured activation energies are 0.03 to 0.22 eV, r²SCAN+rVV10 and HSE06-D3(BJ) gave no barrier, and CCSD(T) on r²SCAN+rVV10's paths was 67% too low, so all missed our mark. These checks, and any counts of repeated searches, are from calculations in our DFT code, another code. The quickest 26 of 28 steps that were searched afresh in both codes had the same sort of outcome, though in one a search found only a part of the path. Their r²SCAN+rVV10 barriers and other energies differed by a mean 0.018 eV (under 2%), and by at most 0.05 eV but for two reaction energies (0.13 and 0.28 eV), whose searches probably found different products. The other 2 weren't compared. RPBE has no dispersion term, so can put a state that dispersion binds, as it does a large adsorbed molecule, far too high. The methods' agreement is therefore also counted without it. A value “on a cluster” is a hybrid's on the slab, corrected to the named method on a cluster that is cut from it, and so isn't independent of that hybrid's."], "members": [{"member": "CF₃", "note": "Its own record lists a doubt.", "r²SCAN+rVV10": 0.26, "CCSD(T) on a cluster": 0.48, "HSE06-D3(BJ)": 0.37, "rev-vdW-DF2": 0.21, "RPBE": 0.62, "ωB97M-V on a cluster": 0.46}, {"member": "Cl", "note": "Its own record lists a doubt.", "r²SCAN+rVV10": -0.34, "CCSD(T) on a cluster": 0.05, "HSE06-D3(BJ)": -0.23, "rev-vdW-DF2": -0.34, "RPBE": -0.05, "ωB97M-V on a cluster": -0.02}, {"member": "H", "note": "Its own record lists a doubt.", "r²SCAN+rVV10": 0.2, "CCSD(T) on a cluster": 0.48, "HSE06-D3(BJ)": 0.37, "rev-vdW-DF2": 0.14, "RPBE": 0.32, "ωB97M-V on a cluster": 0.49}, {"member": "OH", "note": "Its own record lists a doubt.", "r²SCAN+rVV10": -0.56, "CCSD(T) on a cluster": -0.27, "HSE06-D3(BJ)": -0.44, "rev-vdW-DF2": -0.68, "RPBE": -0.28, "ωB97M-V on a cluster": -0.32}], "agreement": {"margin": 0.03, "all methods but CCSD(T) on a cluster and RPBE and ωB97M-V on a cluster": {"on_each_member's_sign": {"agree": 4, "disagree": 0}, "on_each_pair's_order": {"agree": 5, "disagree": 0, "too_close_to_tell": 1}}, "all methods": {"on_each_member's_sign": {"agree": 3, "disagree": 1}, "on_each_pair's_order": {"agree": 5, "disagree": 0, "too_close_to_tell": 1}}, "HSE06-D3(BJ) against r²SCAN+rVV10": {"on_each_member's_sign": {"agree": 4, "disagree": 0}, "on_each_pair's_order": {"agree": 5, "disagree": 0, "too_close_to_tell": 1}, "mean_difference": 0.128, "mean_absolute_difference_as_percent_of_the_mean_size": 37.5, "mean_absolute_difference_in_changes_between_members_as_percent_of_their_mean_size": 6.3}, "rev-vdW-DF2 against r²SCAN+rVV10": {"on_each_member's_sign": {"agree": 4, "disagree": 0}, "on_each_pair's_order": {"agree": 6, "disagree": 0}, "mean_difference": -0.0575, "mean_absolute_difference_as_percent_of_the_mean_size": 16.9, "mean_absolute_difference_in_changes_between_members_as_percent_of_their_mean_size": 12.3}, "CCSD(T) on a cluster against r²SCAN+rVV10": {"on_each_member's_sign": {"agree": 3, "disagree": 1}, "on_each_pair's_order": {"agree": 5, "disagree": 0, "too_close_to_tell": 1}, "mean_difference": 0.295, "mean_absolute_difference_as_percent_of_the_mean_size": 86.8, "mean_absolute_difference_in_changes_between_members_as_percent_of_their_mean_size": 17.3}, "RPBE against r²SCAN+rVV10": {"on_each_member's_sign": {"agree": 4, "disagree": 0}, "on_each_pair's_order": {"agree": 6, "disagree": 0}, "mean_difference": 0.263, "mean_absolute_difference_as_percent_of_the_mean_size": 77.2, "mean_absolute_difference_in_changes_between_members_as_percent_of_their_mean_size": 24.3}, "ωB97M-V on a cluster against r²SCAN+rVV10": {"on_each_member's_sign": {"agree": 3, "disagree": 0, "too_close_to_tell": 1}, "on_each_pair's_order": {"agree": 5, "disagree": 0, "too_close_to_tell": 1}, "mean_difference": 0.263, "mean_absolute_difference_as_percent_of_the_mean_size": 77.2, "mean_absolute_difference_in_changes_between_members_as_percent_of_their_mean_size": 13.7}}}, {"quantity": "the adsorption energy, in eV", "methods_and_checks": ["Plane-wave PAW DFT on slabs in VASP 6.6.1, with no zero-point terms. A learned potential proposed the structures, r²SCAN+rVV10 converged them, and any other method is a single point on those. For five abstractions of H from silanes and germane by H or Br atoms in the gas, whose measured activation energies are 0.03 to 0.22 eV, r²SCAN+rVV10 and HSE06-D3(BJ) gave no barrier, and CCSD(T) on r²SCAN+rVV10's paths was 67% too low, so all missed our mark. These checks, and any counts of repeated searches, are from calculations in our DFT code, another code. The quickest 26 of 28 steps that were searched afresh in both codes had the same sort of outcome, though in one a search found only a part of the path. Their r²SCAN+rVV10 barriers and other energies differed by a mean 0.018 eV (under 2%), and by at most 0.05 eV but for two reaction energies (0.13 and 0.28 eV), whose searches probably found different products. The other 2 weren't compared. RPBE has no dispersion term, so can put a state that dispersion binds, as it does a large adsorbed molecule, far too high. The methods' agreement is therefore also counted without it. A value “on a cluster” is a hybrid's on the slab, corrected to the named method on a cluster that is cut from it, and so isn't independent of that hybrid's."], "members": [{"member": "CF₃", "note": "Its own record lists a doubt.", "r²SCAN+rVV10": -0.28, "CCSD(T) on a cluster": -0.19, "HSE06-D3(BJ)": -0.2, "rev-vdW-DF2": -0.21, "RPBE": 0.16, "ωB97M-V on a cluster": -0.2}, {"member": "Cl", "note": "Its own record lists a doubt.", "r²SCAN+rVV10": -0.38, "CCSD(T) on a cluster": 0.01, "HSE06-D3(BJ)": -0.27, "rev-vdW-DF2": -0.46, "RPBE": -0.17, "ωB97M-V on a cluster": -0.08}, {"member": "H", "note": "Its own record lists a doubt.", "r²SCAN+rVV10": -0.09, "CCSD(T) on a cluster": -0.03, "HSE06-D3(BJ)": -0.04, "rev-vdW-DF2": -0.09, "RPBE": 0.05, "ωB97M-V on a cluster": -0.02}, {"member": "OH", "note": "Its own record lists a doubt.", "r²SCAN+rVV10": -0.57, "CCSD(T) on a cluster": -0.42, "HSE06-D3(BJ)": -0.49, "rev-vdW-DF2": -0.61, "RPBE": -0.28, "ωB97M-V on a cluster": -0.45}], "agreement": {"margin": 0.03, "all methods but CCSD(T) on a cluster and RPBE and ωB97M-V on a cluster": {"on_each_member's_sign": {"agree": 4, "disagree": 0}, "on_each_pair's_order": {"agree": 6, "disagree": 0}}, "all methods": {"on_each_member's_sign": {"agree": 1, "disagree": 2, "too_close_to_tell": 1}, "on_each_pair's_order": {"agree": 3, "disagree": 3}}, "HSE06-D3(BJ) against r²SCAN+rVV10": {"on_each_member's_sign": {"agree": 4, "disagree": 0}, "on_each_pair's_order": {"agree": 6, "disagree": 0}, "mean_difference": 0.08, "mean_absolute_difference_as_percent_of_the_mean_size": 24.2, "mean_absolute_difference_in_changes_between_members_as_percent_of_their_mean_size": 11.7}, "rev-vdW-DF2 against r²SCAN+rVV10": {"on_each_member's_sign": {"agree": 4, "disagree": 0}, "on_each_pair's_order": {"agree": 6, "disagree": 0}, "mean_difference": -0.0125, "mean_absolute_difference_as_percent_of_the_mean_size": 14.4, "mean_absolute_difference_in_changes_between_members_as_percent_of_their_mean_size": 31.8}, "CCSD(T) on a cluster against r²SCAN+rVV10": {"on_each_member's_sign": {"agree": 2, "disagree": 0, "too_close_to_tell": 2}, "on_each_pair's_order": {"agree": 4, "disagree": 2}, "mean_difference": 0.172, "mean_absolute_difference_as_percent_of_the_mean_size": 52.3, "mean_absolute_difference_in_changes_between_members_as_percent_of_their_mean_size": 68.2}, "RPBE against r²SCAN+rVV10": {"on_each_member's_sign": {"agree": 2, "disagree": 2}, "on_each_pair's_order": {"agree": 5, "disagree": 1}, "mean_difference": 0.27, "mean_absolute_difference_as_percent_of_the_mean_size": 81.8, "mean_absolute_difference_in_changes_between_members_as_percent_of_their_mean_size": 63.6}, "ωB97M-V on a cluster against r²SCAN+rVV10": {"on_each_member's_sign": {"agree": 3, "disagree": 0, "too_close_to_tell": 1}, "on_each_pair's_order": {"agree": 5, "disagree": 1}, "mean_difference": 0.142, "mean_absolute_difference_as_percent_of_the_mean_size": 43.2, "mean_absolute_difference_in_changes_between_members_as_percent_of_their_mean_size": 47.4}}}, {"quantity": "the reaction energy, in eV", "methods_and_checks": ["Plane-wave PAW DFT on slabs in VASP 6.6.1, with no zero-point terms. A learned potential proposed the structures, r²SCAN+rVV10 converged them, and any other method is a single point on those. For five abstractions of H from silanes and germane by H or Br atoms in the gas, whose measured activation energies are 0.03 to 0.22 eV, r²SCAN+rVV10 and HSE06-D3(BJ) gave no barrier, and CCSD(T) on r²SCAN+rVV10's paths was 67% too low, so all missed our mark. These checks, and any counts of repeated searches, are from calculations in our DFT code, another code. The quickest 26 of 28 steps that were searched afresh in both codes had the same sort of outcome, though in one a search found only a part of the path. Their r²SCAN+rVV10 barriers and other energies differed by a mean 0.018 eV (under 2%), and by at most 0.05 eV but for two reaction energies (0.13 and 0.28 eV), whose searches probably found different products. The other 2 weren't compared. RPBE has no dispersion term, so can put a state that dispersion binds, as it does a large adsorbed molecule, far too high. The methods' agreement is therefore also counted without it. A value “on a cluster” is a hybrid's on the slab, corrected to the named method on a cluster that is cut from it, and so isn't independent of that hybrid's."], "members": [{"member": "CF₃", "note": "Its own record lists a doubt.", "r²SCAN+rVV10": -0.09, "CCSD(T) on a cluster": -0.21, "HSE06-D3(BJ)": -0.09, "rev-vdW-DF2": -0.05, "RPBE": -0.06, "ωB97M-V on a cluster": -0.16}, {"member": "Cl", "note": "Its own record lists a doubt.", "r²SCAN+rVV10": -0.03, "CCSD(T) on a cluster": 0.13, "HSE06-D3(BJ)": 0.05, "rev-vdW-DF2": 0.04, "RPBE": -0.03, "ωB97M-V on a cluster": 0.1}, {"member": "H", "note": "Its own record lists a doubt.", "r²SCAN+rVV10": -0.1, "CCSD(T) on a cluster": -0.02, "HSE06-D3(BJ)": 0.09, "rev-vdW-DF2": -0.1, "RPBE": -0.1, "ωB97M-V on a cluster": 0.05}, {"member": "OH", "note": "Its own record lists a doubt.", "r²SCAN+rVV10": -0.7, "CCSD(T) on a cluster": -0.68, "HSE06-D3(BJ)": -0.65, "rev-vdW-DF2": -0.77, "RPBE": -0.74, "ωB97M-V on a cluster": -0.63}], "agreement": {"margin": 0.03, "all methods but CCSD(T) on a cluster and RPBE and ωB97M-V on a cluster": {"on_each_member's_sign": {"agree": 2, "disagree": 1, "too_close_to_tell": 1}, "on_each_pair's_order": {"agree": 4, "disagree": 2}}, "all methods": {"on_each_member's_sign": {"agree": 2, "disagree": 1, "too_close_to_tell": 1}, "on_each_pair's_order": {"agree": 3, "disagree": 2, "too_close_to_tell": 1}}, "HSE06-D3(BJ) against r²SCAN+rVV10": {"on_each_member's_sign": {"agree": 2, "disagree": 1, "too_close_to_tell": 1}, "on_each_pair's_order": {"agree": 4, "disagree": 1, "too_close_to_tell": 1}, "mean_difference": 0.08, "mean_absolute_difference_as_percent_of_the_mean_size": 34.8, "mean_absolute_difference_in_changes_between_members_as_percent_of_their_mean_size": 29.7}, "rev-vdW-DF2 against r²SCAN+rVV10": {"on_each_member's_sign": {"agree": 3, "disagree": 0, "too_close_to_tell": 1}, "on_each_pair's_order": {"agree": 5, "disagree": 0, "too_close_to_tell": 1}, "mean_difference": 0.01, "mean_absolute_difference_as_percent_of_the_mean_size": 19.6, "mean_absolute_difference_in_changes_between_members_as_percent_of_their_mean_size": 22.8}, "CCSD(T) on a cluster against r²SCAN+rVV10": {"on_each_member's_sign": {"agree": 2, "disagree": 0, "too_close_to_tell": 2}, "on_each_pair's_order": {"agree": 5, "disagree": 0, "too_close_to_tell": 1}, "mean_difference": 0.035, "mean_absolute_difference_as_percent_of_the_mean_size": 41.3, "mean_absolute_difference_in_changes_between_members_as_percent_of_their_mean_size": 44.6}, "RPBE against r²SCAN+rVV10": {"on_each_member's_sign": {"agree": 3, "disagree": 0, "too_close_to_tell": 1}, "on_each_pair's_order": {"agree": 4, "disagree": 0, "too_close_to_tell": 2}, "mean_difference": -0.0025, "mean_absolute_difference_as_percent_of_the_mean_size": 7.6, "mean_absolute_difference_in_changes_between_members_as_percent_of_their_mean_size": 10.4}, "ωB97M-V on a cluster against r²SCAN+rVV10": {"on_each_member's_sign": {"agree": 2, "disagree": 1, "too_close_to_tell": 1}, "on_each_pair's_order": {"agree": 5, "disagree": 0, "too_close_to_tell": 1}, "mean_difference": 0.07, "mean_absolute_difference_as_percent_of_the_mean_size": 45.7, "mean_absolute_difference_in_changes_between_members_as_percent_of_their_mean_size": 35.6}}}]}